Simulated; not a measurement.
{"formula": "La2GaAl", "space_group": "P2_1/m", "property": "relaxed structure and formation energy", "method": {"name": "r²SCAN", "program": "dft", "known_error": "On alloys and other crystals with few anions or none in our tests, it missed measured formation enthalpies by 0.05 eV per atom and volumes by 1.5% on average. Its competing phases and elements may have used any of our builds. Put on one zero, their energies agreed within 0.13 meV per atom in nine of ten, but about one magnetic run in fifty ended in another state."}, "notes": ["A learned potential took the relaxation's first steps, and DFT finished it. No distortion of lower symmetry was looked for, except any that an order of spins or orbitals brings, so the crystal may be unstable against one.", "The hull is built from a list of measured and predicted phases of these elements, in the same method. Most of those were relaxed by a learned potential and then loosely by DFT, which in a few left the potential's cell as it was.", "The states at the Fermi level are averaged over about 0.1 eV.", "A label such as La1 counts that element's sites, in the structure's order.", "The formation energy is relative to double hcp La, α-Ga and fcc Al."], "caution": "Some of these results are doubtful; see the notes after them.", "values": {"formation_energy_eV_per_atom": -0.557, "energy_above_hull_meV_per_atom": 22, "cohesive_energy_eV_per_atom": 4.13, "band_gap_eV": 0.0, "states_at_fermi_level_per_eV_per_atom": 0.68, "unenhanced_sommerfeld_coefficient_mJ_per_K2_per_mol_of_atoms": 1.59, "density_g_per_cm3": 5.39, "volume_Å3_per_atom": 28.87, "magnetic_order": "ferromagnetic", "kind_of_order_is_decided_in_this_method": false, "net_moment_μB_per_formula_unit": 0.35, "dimensions_of_bonding": 3, "is_polar": false, "nearest_neighbours_Å": {"Ga–Al": 2.62, "La–Ga": 3.26}, "neighbours": {"La1": "3 Ga (2 at 3.28 and 1 at 3.37 Å), 4 Al (2 at 3.30, 1 at 3.31 and 1 at 3.46 Å) and 6 La (2 at 3.90, 2 at 4.05 and 2 at 4.06 Å)", "La2": "4 Ga (2 at 3.26, 1 at 3.36 and 1 at 3.37 Å), 3 Al (2 at 3.29 and 1 at 3.30 Å) and 6 La (2 at 3.92, 2 at 4.03 and 2 at 4.05 Å)", "Ga": "2 Al at 2.62 Å (110° apart) and 7 La at 3.26 to 3.37 Å", "Al": "2 Ga at 2.62 Å (110° apart) and 7 La at 3.29 to 3.46 Å"}, "lowest_mixture_of_other_formulas": [{"formula": "LaAl", "space_group": "Cmcm", "share_of_atoms": 0.5, "formation_energy_eV_per_atom": -0.466, "structure_is_from": "the Materials Project"}, {"formula": "LaGa", "space_group": "Cmcm", "share_of_atoms": 0.5, "formation_energy_eV_per_atom": -0.69, "structure_is_from": "the Materials Project"}], "energy_above_that_mixture_meV_per_atom": 22}, "structure": {"cell": {"a": 6.249, "b": 4.287, "c": 9.065, "beta": 108.02}, "sites": [["La", "2e", 0.2103, 0.25, 0.4295], ["La", "2e", 0.7128, 0.25, 0.9298], ["Ga", "2e", 0.1489, 0.25, 0.786], ["Al", "2e", 0.6561, 0.25, 0.2798]], "relaxed_in": "r²SCAN", "before_relaxation": {"source": "a calculated one from the Alexandria database", "space_group": "P2_1/m", "cell": {"a": 6.243, "b": 4.29, "c": 9.003, "beta": 108.54}, "sites": [["La", "2e", 0.2103, 0.25, 0.4269], ["La", "2e", 0.7173, 0.25, 0.9297], ["Ga", "2e", 0.1516, 0.25, 0.7853], ["Al", "2e", 0.6519, 0.25, 0.2813]]}}, "notes_on_the_results": {"notes": ["Another structure of this formula, one from Alexandria in space group Amm2, is level with the crystal, and has nearly the same volume.", "The magnetic order is undecided, since the lowest states are too close to rank with confidence. DFT often gives a metal weak moments that the real one lacks, so this one's may not be real."]}, "run_times": {"relaxation_and_ground_state": ["The learned potential PET-MAD, first guess at the structure, which DFT may not use (8 atoms): 17 s on 4 vCPUs (AMD EPYC).", "r²SCAN single point, 8 runs (8 atoms): from 11 s (140 k-points, light settings) to 1.9 min (140 k-points, spin-polarised, light settings) on 4 vCPUs (Intel Xeon), summing to 6.6 min.", "r²SCAN single point, 6 runs: from 6 s (8 atoms, 384 k-points) to 31 s (16 atoms, 75 k-points, spin-polarised, light settings) on 16 vCPUs, summing to 1.9 min.", "r²SCAN relaxation, 2 runs (8 atoms): 7 s (168 k-points, 5 steps) and 41 s (200 k-points, spin-polarised, 6 steps) on 16 vCPUs (AMD EPYC).", "r²SCAN single point with band energies (8 atoms, 378 k-points, bands at 272 k-points, spin-polarised): 51 s on 16 vCPUs (Intel Xeon).", "Together these used 84 vCPU-minutes."]}}